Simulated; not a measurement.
{"formula": "Ba3CeNp2O9", "space_group": "P-3m1", "property": "magnetic ground state among collinear orders", "method": {"name": "r²SCAN", "program": "dft", "known_error": "On compounds of Ce, Yb and the actinides in our tests, it told rightly whether a magnet has a net moment or is an antiferromagnet in 29 of 41, and gave moments to 30 of 43 that have no magnetic order."}, "notes": ["The moments are spins alone, and a site's is that within a sphere whose radius is about 0.4 of its atom's shortest bond.", "The values with spin–orbit coupling rest on a further run, with no atom moved and the spins started along c. All the others leave it out. A small change in an actinide's spin doesn't show that the coupling matters little.", "A partly filled 5f shell has several states in r²SCAN, and a calculation can end in one that is up to 0.1 eV per atom above the lowest, with another gap and another ranking of the magnetic orders.", "The moments on neptunium are the spins alone, without the orbital moment, which opposes the spin and is usually as large or larger. The real moments on neptunium, and their order, may be quite different, or they may vanish.", "The fillings of the 5f orbitals in these states weren't compared, so some of the difference between them may not be a coupling of the spins.", "r²SCAN puts the filled 5f levels of neptunium too high and the empty ones too low, so the real gap may be much wider than r²SCAN's, as it was by 1.5 to 2 eV in our tests of three dioxides.", "The ground state's two gaps alone don't show whether spin–orbit coupling has inverted the bands.", "With spin–orbit coupling a gap in r²SCAN is usually too narrow, unless the bands are inverted, so it needn't be nearer the real one than the gap without."], "caution": "Some of these results are doubtful; see the notes after them.", "values": {"magnetic_order": "antiferromagnetic", "kind_of_order_is_decided_in_this_method": true, "net_moment_μB_per_formula_unit": 0.0, "site_moments_μB": {"Np": [2.53, -2.53]}, "with_spin_orbit": {"sizes_of_spin_moments_μB": {"Np": 2.37}}, "without_it_on_the_same_k_points": {"sizes_of_spin_moments_μB": {"Np": 2.53}}, "list_of_orders": [{"order": "the ground state's order (spins opposed in 1/3 of the Np–Np pairs at 4.43 Å and 5/9 at 6.27 Å)", "energy_meV_per_magnetic_atom": -142}, {"order": "spins opposed in 2/3 of the Np–Np pairs at 4.43 Å and 2/3 at 6.27 Å", "energy_meV_per_magnetic_atom": -0.1}, {"order": "parallel spins", "energy_meV_per_magnetic_atom": 0}, {"order": "spins opposed in 1/3 of the Np–Np pairs at 4.43 Å and 2/3 at 6.27 Å", "energy_meV_per_magnetic_atom": 2.1}, {"order": "spins opposed in all of the Np–Np pairs at 4.43 Å and none at 6.27 Å", "energy_meV_per_magnetic_atom": 2.6}]}, "structure": {"cell": {"a": 6.275, "c": 7.685}, "sites": [["Ba", "1a", 0, 0, 0], ["Ba", "2d", "1/3", "2/3", 0.3357], ["Ce", "1b", 0, 0, 0.5], ["Np", "2d", "1/3", "2/3", 0.8342], ["O", "3e", 0.5, 0, 0], ["O", "6i", 0.1678, 0.8322, 0.6676]], "relaxed_in": "r²SCAN", "starting_structure": "a calculated one from the Alexandria database"}, "ground_state": {"method": "r²SCAN", "program": "dft", "energy_above_hull_meV_per_atom": 40}, "notes_on_the_results": {"notes": ["By their coarse meshes of k-points, the list's energies can be several meV off.", "Spins are opposed in 1/3 of the Np–Np pairs at 4.43 Å and in 5/9 at 6.28 Å. The spins form (100) layers 1.8 to 3.6 Å apart, two up and two down. The pairs that O bridges at over 140° are Np–O–Np at 4.43 Å (180°), 1/3 opposed.", "This is the lowest state found from nine collinear starts. The list's distances and energies, per Np, are from rougher runs with fewer k-points, on the structure relaxed from parallel spins. With the two compared states relaxed and with the full k-points, this state lies 143 meV per Np below parallel spins. The list leaves out further states, from +3.3 up."]}}